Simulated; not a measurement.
{"formula": "Ca2Ni2Sn", "space_group": "Immm", "property": "band gap", "method": {"name": "HSE06, without phonons or spin–orbit coupling", "program": "dft", "known_error": "In our tests HSE06 closed several narrow gaps, of up to 0.3 eV, and an optical one of 0.75 eV. A zero can also be false where the real crystal has a lower symmetry."}, "caution": "The crystal's structure or ground state is in some doubt; see the notes after the results.", "structure": {"cell": {"a": 4.232, "b": 5.463, "c": 8.931}, "sites": [["Ca", "4i", 0, 0, 0.3001], ["Ni", "4g", 0, 0.2768, 0], ["Sn", "2b", 0, 0.5, 0.5]], "relaxed_in": "r²SCAN", "starting_structure": "a calculated one from the Alexandria database"}, "values": {"band_gap_eV": 0.0, "band_gap_with_spin_orbit_eV": null}, "ground_state": {"method": "r²SCAN", "program": "dft", "energy_above_hull_meV_per_atom": 103, "band_gap_eV": 0.0, "band_gap_with_spin_orbit_eV": 0.0, "magnetic_order": "none"}, "notes_on_the_results": {"notes": ["HSE06 with spin–orbit coupling wasn't run, since so plain a metal would have no gap with it either.", "The remaining notes are on the crystal's structure and ground state.", "Another structure of this formula, one from Alexandria in space group C2/c, lies 9 meV per atom below the crystal."]}, "run_times": {"this_property": ["HSE06 single point with band energies (5 atoms, 135 k-points, bands at 9 k-points): 14 s on 16 vCPUs (AMD EPYC)."]}}